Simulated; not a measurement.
{"material": "amorphous Si₇₆Zr₂₄ oxynitride with 25% N", "nominal_atomic_percent": {"N": 16.0, "O": 48.0, "Si": 27.36, "Zr": 8.64}, "how_its_cells_were_made": "The learned potential PET-MAD-S 1.6 cooled 6 melts of about 100 atoms (starting temperature 3900 to 4200 K) at 86 to 93 K/ps, with its pressure corrected to DFT's, to 45% of their starting temperature, and then to 300 K in a few ps. VASP, in r²SCAN+rVV10 without spin, then relaxed each glass's atoms and volume at 0 K. Springs kept the hot anions from pairing. So fast a quench leaves more disorder than a real glass has, and the composition may really crystallise or unmix.", "cell": "Number 1 of 6. One cell's values scatter about the glass's.", "atoms_in_the_cell": {"N": 16, "O": 48, "Si": 27, "Zr": 9}, "structure": {"method": "A learned potential's quench, last relaxed in r²SCAN+rVV10 by our DFT code.", "cubic_cell_side_angstrom": 11.0, "positions_angstrom": {"N": [[6.11, 5.61, 3.41], [8.94, 10.69, 6.94], [1.18, 1.39, 3.78], [6.74, 8.8, 7.46], [7.11, 3.29, 4.21], [0.42, 3.1, 1.69], [4.58, 1.53, 9.92], [5.65, 10.08, 4.98], [1.04, 5.97, 1.26], [5.24, 3.26, 1.98], [10.25, 10.25, 4.29], [7.27, 0.55, 8.82], [4.16, 5.79, 1.48], [9.77, 3.93, 4.98], [5.82, 7.42, 5.33], [4.06, 6.94, 7.51]], "O": [[8.77, 2.41, 7.17], [8.9, 10.55, 1.48], [2.2, 3.36, 5.83], [7.02, 1.32, 2.5], [9.39, 1.75, 0.37], [6.86, 5.17, 0.83], [2.77, 1.53, 1.71], [5.39, 4.84, 5.99], [9.71, 7.0, 0.15], [1.91, 10.35, 5.71], [10.28, 4.25, 10.91], [8.86, 3.68, 2.21], [3.84, 6.3, 4.57], [6.72, 1.22, 6.25], [0.09, 3.63, 7.43], [7.83, 5.52, 5.66], [4.1, 0.76, 6.59], [10.76, 8.3, 2.21], [9.49, 6.66, 4.01], [7.67, 7.59, 1.9], [4.59, 10.81, 2.45], [0.48, 10.98, 0.64], [2.13, 2.04, 7.92], [2.13, 3.79, 10.85], [4.86, 8.27, 2.95], [9.7, 10.45, 9.96], [2.94, 10.19, 0.46], [2.37, 4.81, 8.09], [1.29, 7.2, 7.86], [2.2, 10.0, 2.91], [4.98, 1.65, 4.31], [7.25, 8.51, 9.99], [1.57, 7.22, 3.98], [2.46, 3.82, 3.04], [8.17, 8.86, 5.12], [10.88, 1.53, 5.87], [9.71, 7.95, 8.34], [4.63, 4.49, 10.17], [10.72, 8.61, 6.1], [4.9, 10.17, 9.2], [1.79, 10.43, 9.26], [6.47, 11.0, 0.3], [3.01, 6.63, 9.91], [6.94, 9.8, 2.69], [9.34, 1.65, 3.72], [5.54, 6.89, 10.36], [10.3, 6.1, 6.51], [0.97, 8.43, 10.92]], "Si": [[5.2, 6.96, 3.83], [6.59, 8.82, 5.82], [4.26, 5.96, 10.76], [5.93, 0.44, 9.81], [4.69, 6.34, 6.09], [5.43, 9.75, 3.32], [9.86, 3.13, 1.05], [1.65, 2.47, 2.61], [8.77, 3.17, 3.76], [1.46, 9.95, 10.77], [5.66, 4.92, 1.9], [10.64, 0.91, 4.3], [3.06, 10.89, 1.91], [10.08, 2.92, 6.39], [10.78, 7.43, 7.29], [1.72, 3.55, 7.35], [7.92, 1.01, 7.35], [9.9, 0.2, 0.32], [9.5, 9.73, 5.74], [7.33, 0.0, 1.65], [5.4, 0.67, 5.58], [0.12, 7.38, 0.86], [6.0, 2.39, 3.2], [6.61, 4.79, 4.87], [0.82, 4.4, 0.57], [9.4, 5.62, 5.25], [2.65, 6.4, 8.32]], "Zr": [[8.96, 8.36, 3.08], [3.32, 0.54, 8.63], [8.47, 9.51, 8.72], [2.43, 5.8, 2.85], [7.71, 6.83, 0.14], [1.16, 9.1, 4.3], [3.97, 3.0, 0.25], [5.43, 8.25, 8.82], [2.2, 1.32, 5.63]]}}, "density": {"method": "The volume that VASP's r²SCAN+rVV10 gave after the learned potential's quench.", "known_error": "It was 4% from the measured density (root mean square) in 45 oxide glasses and dense films.", "g_per_cm3": 3.21}, "thermal_conductivity": {"method": "Calculated by the harmonic theory of Allen and Feldman, in r²SCAN+rVV10 without spin, by our plane-wave PAW DFT code. That relaxed the cell's atoms again at its volume, to 0.003 eV/Å, and found its force constants by perturbation theory, at 500 eV and Γ. They were interpolated to 4×4×4 wavevectors, with the long-ranged forces of the Born charges. A mode's diffusivity sums its couplings to the others by the heat flux, and we gave that sum's delta function a Gaussian's standard deviation of 1.5 meV, which is four spacings of the lower half of the modes. The modes have Bose–Einstein statistics, and the structure is frozen at every temperature. Anharmonicity, the long free paths of sound waves, any electrons' heat and a film's interfaces are left out.", "known_error": "It usually reads low, and it failed its check on films. For about 55 bulk oxide glasses at room temperature, it gave a median 0.8 of the measured value, and 0.65 to 1.1 for eight in ten. About a quarter of those were measured as diffusivities, which we multiplied by our own heat capacities. For 19 oxide and nitride films the median was 0.8 too, but that range was 0.5 to 1.6, and it predicted the changes between one laboratory's films no better than assuming none. In–Zn and In–Ga–Zn oxides read 0.45 to 0.75, and no oxide of Hf or Zr could be checked. Other temperatures are nearly unchecked, and the cold values can be much lower still, as Si₃N₄'s was at 100 K.", "at_300_k_w_per_m_k": 0.813, "along_x_y_and_z_at_300_k_w_per_m_k": [0.845, 0.874, 0.719], "by_temperature_w_per_m_k": {"100 K": 0.382, "150 K": 0.543, "200 K": 0.659, "250 K": 0.746, "300 K": 0.813, "400 K": 0.905, "500 K": 0.963, "600 K": 1.0}}, "dielectric_response": {"method": "Perturbation theory in r²SCAN+rVV10 by our DFT code, on a shifted 2×2×2 mesh, with the ions' part from the harmonic modes at Γ. One soft mode can dominate that part in a cell.", "known_error": "These weren't themselves checked against measurements. In 356 oxide cells both constants were a median 2% above those of a method in VASP, whose static constant erred by about 25% against measured oxides. That one was 1.6 to 1.8 times too high for five of nine films with much La or Zr, and only 0.4 to 0.6 of the four highest measured constants, those of Nb₂O₅, SrTa₂O₆, LaLuO₃ and a bismuth borate.", "electronic_dielectric_constant": 3.18, "static_dielectric_constant": 7.91, "mean_born_charges_e": {"N": -2.32, "O": -1.97, "Si": 3.34, "Zr": 4.61}}, "run_times": ["r²SCAN+rVV10 relaxation, perturbation theory with a field and Allen–Feldman sums in our DFT code (100 atoms): 490 s on 16 vCPUs (AMD EPYC)."]}